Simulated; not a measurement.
{"formula": "Ta2Co2Au", "space_group": "P4/mbm", "property": "magnetic ground state among collinear orders", "method": {"name": "r²SCAN", "program": "dft", "known_error": "On metals of V to Ni other than oxides and halides in our tests, it told rightly whether a magnet has a net moment or is an antiferromagnet in 82 of 96, made strong magnets' net moments 14% too large on average, and gave moments to 13 of 22 that have no magnetic order. Its competing phases and elements may have used any of our builds. Put on one zero, their energies agreed within 0.13 meV per atom in nine of ten, but about one magnetic run in fifty ended in another state."}, "notes": ["The moments are spins alone, and a site's is that within a sphere whose radius is about 0.4 of its atom's shortest bond.", "The values with spin–orbit coupling rest on a further run, with no atom moved and the spins started along c. All the others leave it out.", "r²SCAN puts the magnetic metals Cr, Fe and Co too low in energy beside many of their compounds, so one that has been made can seem unstable, most of all where that element is among its competing phases.", "Plain r²SCAN's moments in the antiferromagnetic metals that we tested were about right where the measured ones are large, but 1 to 2 μB too high where those are about 2 μB or less. Plain r²SCAN also gives moments, small or large, to many metals that have no magnetic order."], "caution": "Some of these results are doubtful; see the notes after them.", "values": {"magnetic_order": "antiferromagnetic", "kind_of_order_is_decided_in_this_method": true, "net_moment_μB_per_formula_unit": 0.0, "site_moments_μB": {"Co": [0.92, -0.92]}, "with_spin_orbit": {"sizes_of_spin_moments_μB": {"Co": 0.93}}, "without_it_on_the_same_k_points": {"sizes_of_spin_moments_μB": {"Co": 0.94}}, "list_of_orders": [{"order": "the ground state's order (spins opposed in none of the Co–Co pairs at 2.53 Å, none at 3.01 Å, all at 3.86 Å and none at 5.46 Å)", "energy_meV_per_magnetic_atom": -21}, {"order": "spins opposed in all of the Co–Co pairs at 2.53 Å, none at 3.01 Å, half at 3.86 Å and none at 5.46 Å", "energy_meV_per_magnetic_atom": -7.2}, {"order": "spins opposed in half of the Co–Co pairs at 2.53 Å, none at 3.01 Å, half at 3.86 Å and half at 5.46 Å", "energy_meV_per_magnetic_atom": -6.3}, {"order": "spins opposed in all of the Co–Co pairs at 2.53 Å, none at 3.01 Å, half at 3.86 Å and all at 5.46 Å", "energy_meV_per_magnetic_atom": -2.5}, {"order": "parallel spins (0.6 μB on Co)", "energy_meV_per_magnetic_atom": 0}]}, "structure": {"cell": {"a": 6.954, "c": 3.022}, "sites": [["Ta", "4g", 0.1667, 0.6667, 0], ["Co", "4h", 0.3697, 0.8697, 0.5], ["Au", "2b", 0, 0, 0.5]], "relaxed_in": "r²SCAN", "starting_structure": "a calculated one from the Open Quantum Materials Database"}, "ground_state": {"method": "r²SCAN", "program": "dft", "energy_above_hull_meV_per_atom": 31}, "notes_on_the_results": {"notes": ["By their coarse meshes of k-points, the list's energies can be several meV off.", "Spins are parallel out to 3.02 Å, and opposed in all of the Co–Co pairs at 3.86 Å and in none at 3.96 Å. The spins form (100) layers 1.8 Å apart, two up and two down.", "This is the lowest state found from 12 collinear starts. The list's distances and energies, per Co, are from rougher runs with fewer k-points, on the structure relaxed from parallel spins. With the two compared states relaxed and with the full k-points, this state lies 22 meV per Co below parallel spins. The list leaves out further states, from +1.8 up."]}}